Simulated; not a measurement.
{"formula": "Fe2Rh5Sn", "space_group": "Pbam", "property": "magnetocrystalline anisotropy and orbital moments", "method": {"name": "r²SCAN with spin–orbit coupling, in the projected form, by second variation, summed by tetrahedra, without the spins' canting", "program": "dft", "known_error": "On 20 ferromagnetic metals in our tests, given their measured structures and orders, it had the measured easy direction for 16 and the anisotropy constant within a factor of two for 10, but another order can reverse its sign. r²SCAN has no unique form for spins that can tilt. On 60 random magnets with small cells, in the DFT code but with smearing, older PAW data and coarser k-meshes, the spin–orbit part in its multicollinear form, which we trust less, differed from the projected form's by a median of 21%, and had the other sign for 6."}, "notes": ["The anisotropy field is 2K/M, the magnetic hardness is √(K/μ₀M²), and the bound on the energy product is for a coercivity as large as that field.", "The anisotropy is for 0 K, and includes the dipolar energy. We haven't tested the orbital moments against measurements.", "An element's sites are numbered as they come in the structure.", "The remaining notes are on the crystal's structure and ground state.", "r²SCAN puts the magnetic metals Cr, Fe and Co too low in energy beside many of their compounds, so one that has been made can seem unstable, most of all where that element is among its competing phases.", "r²SCAN can give a metal moments that are too large, or that the real one lacks, and can choose the wrong order."], "structure": {"cell": {"a": 5.368, "b": 10.613, "c": 4.027}, "sites": [["Fe", "4g", 0.1869, 0.1398, 0], ["Rh", "2b", 0, 0, 0.5], ["Rh", "4g", 0.2093, 0.3822, 0], ["Rh", "4h", 0.0622, 0.7504, 0.5], ["Sn", "2d", 0, 0.5, 0.5]], "relaxed_in": "r²SCAN", "starting_structure": "a calculated one from the Alexandria database"}, "values": {"anisotropy_constant_MJ_per_m3": 0.52, "anisotropy_energy_meV_per_magnetic_atom": 0.19, "easy_axis": "a", "hard_axis": "b", "direction_is_clear_of_the_k_point_error": true, "anisotropy_field_T": 1.4, "magnetic_hardness_parameter": 0.84, "bound_on_the_energy_product_kJ_per_m3": 184, "spin_magnetisation_T": 0.96, "orbital_moments_μB": {"spins along a": {"Fe": 0.065, "Rh1": 0.024, "Rh2": 0.021, "Rh3": 0.049}, "spins along c": {"Fe": 0.07, "Rh1": 0.03, "Rh2": 0.036, "Rh3": 0.03}}}, "ground_state": {"method": "r²SCAN", "program": "dft", "energy_above_hull_meV_per_atom": 49, "magnetic_order": "ferromagnetic"}, "notes_on_the_results": {"notes": ["Spin–orbit coupling is added to the collinear state by second variation. In r²SCAN the spin moments within atomic spheres are Fe 3.43, Rh1 0.54, Rh2 0.56, Rh3 0.67, Sn −0.04 μB. The magnetic atoms are taken to be those of Fe.", "The easiest direction is a. Spins along c cost 0.188 meV per magnetic atom more, and along b, the hardest, 0.232. The barrier between the first two is K = 0.52 MJ/m³, to within about 0.03 from the k-points and how they are summed.", "In meV per magnetic atom, the energy along c less that along a is made of +0.163 from spin–orbit coupling in second variation with smearing, +0.021 from removing the smearing and +0.004 from the dipolar fields between the atoms (without a sample's shape). Half the change in each element's spin–orbit energy is Fe −0.114, Rh +0.286, Sn −0.015. That splits what two elements cause together equally between them, and would add up to the first part if second order were exact.", "Orbital moments are means over a site's atoms, projected on orthogonalised (Löwdin) atomic orbitals, in second variation, and positive where parallel to the atom's spin.", "The dipolar part is summed over the spin density of the run without spin–orbit coupling. It leaves out each atom's field on itself, taking an atom to be all the points that lie nearest to it.", "In its projected form, r²SCAN sees the spin density only along the direction that is being tested, so a tilt of the spins away from that direction has no exchange field. Symmetry lets the spins cant when they lie along some of these directions. The projected form leaves out the energy of that canting, which can exceed the whole anisotropy, and reverse its sign.", "The finest k-mesh has 1,728 points. The directions' energies are summed on it by tetrahedra, which have no smearing but converge more slowly with the k-mesh. The density, the spin and orbital moments and the elements' shares have a Gaussian smearing of 0.1 eV. The PAW data and the cutoff, of 561 eV, are the defaults of the DFT code."]}, "run_times": {"this_property": ["r²SCAN single point (16 atoms, 216 k-points, spin-polarised): 73 s on 8 vCPUs (Intel Xeon).", "NumPy and SciPy, dipolar sum over the spin density: 8 s on 8 vCPUs (Intel Xeon).", "r²SCAN single point with force-theorem magnetic anisotropy, continued from the converged state (16 atoms, 216 k-points, 1,728-point k-mesh for the non-self-consistent bands, spin-polarised): 8.9 min on 8 vCPUs (Intel Xeon).", "Together these used 82 vCPU-minutes."]}}